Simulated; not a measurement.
{"material": "amorphous Y₆₂Hf₁₆La₁₃Si₉ oxide", "family": "amorphous high-κ oxides", "design": {"base": "Y", "second": "Si", "second_percent": 9, "third": "La", "third_percent": 13, "fourth": "Hf", "fourth_percent": 16, "nitrogen": 0}, "nominal_atomic_percent": {"Hf": 6.1, "La": 4.95, "O": 61.9, "Si": 3.43, "Y": 23.62}, "method": "One cell of this glass, which learned potentials quenched from the melt and DFT then relaxed. One cell's values scatter about the glass's. Springs kept the hot anions from pairing. So fast a quench leaves more disorder than a real glass has, and the composition may really crystallise or unmix. VASP then calculated the cells in r²SCAN+rVV10 at one k-point, without spin. A cell counts as relaxed if no force is over 0.15 eV/Å. A learned potential proposes how the ions follow a strain or a field, and directions in which it slides are pinned. That can leave one cell's modulus a fifth too high. The moduli are Voigt's averages, an upper bound. Neighbours are counted within 1.32 times the cation's usual distance to its three nearest anions, and their means are over the cations. The mean bond length averages each kind of bond's median. The formation energy is from the elements' crystals and molecules, whose runs had their own cutoff and k-meshes, with no correction. The electrons' responses are plain r²SCAN's. The spectrum is of independent electrons on a finer mesh, with the empty bands raised by HSE06's shift. Tauc's line is fitted where α is 30,000 to 200,000 per cm, and no gap is given where it ends well below the cells' lowest transitions. The index is at 633 nm, from ε∞ in a finite field, with that spectrum's dispersion.", "check_against_measurements": {"summary": "Against measurements on dense films and bulk glasses of oxides and oxynitrides, this method's mean error, and its root-mean-square error in a change, were: density 1% low and 5% (45 cases); Young's modulus 18% low and 21% (29 cases); index 1% high and 3% (34 cases); dielectric constant κ 3% low and 37% (76 cases); Tauc gap 13% low and 23% (31 cases, and 1 with no value). Over amorphous materials of all sorts, they were 1% high and 2% for 50 bond lengths, and 1% high and 13% for 53 coordination numbers. No formation energy or thermal conductivity was compared.", "properties": {"density": {"bar": "met", "least_change_taken_as_resolved": "12%"}, "Young's modulus": {"bar": "missed, with an error in a change of 21% (23% among films), against a bar of 11% and 64% for predicting no change", "least_change_taken_as_resolved": "26%"}, "refractive index": {"bar": "missed, with an error in a change of 4.1% among films, against a bar of 3.5% and 19% for predicting no change", "least_change_taken_as_resolved": "7%"}, "dielectric constant κ": {"bar": "missed, with an error in a change of 37% (45% among films), against a bar of 15% and 90% for predicting no change", "least_change_taken_as_resolved": "57%"}, "Tauc gap": {"bar": "missed, with an error in a change of 23%, against a bar of 9% and 39% for predicting no change", "least_change_taken_as_resolved": "26%"}, "mean bond length": {"bar": "missed, with an error in a change of 2.7% among films, against a bar of 2% and 22% for predicting no change", "least_change_taken_as_resolved": "4%"}, "mean coordination number": {"bar": "missed, with an error in a change of 13% (15% among films), against a bar of 10% and 69% for predicting no change", "least_change_taken_as_resolved": "17%"}}}, "atoms_in_the_cell": {"Hf": 6, "La": 5, "O": 60, "Si": 3, "Y": 23}, "density_g_per_cm3": 5.781, "youngs_modulus_gpa": 123.002, "mean_coordination": 6.243, "mean_bond_length_angstrom": 2.268, "formation_energy_ev_per_atom": -3.748, "static_dielectric_constant": 17.697, "refractive_index": 1.97, "tauc_gap_ev": 5.372, "bulk_modulus_gpa": 110.958, "shear_modulus_gpa": 46.76, "electronic_dielectric_constant": 3.776, "hse06_gap_between_levels_at_gamma_ev": 5.086, "failures": [], "structure_from_the_learned_potential": {"cubic_cell_side_angstrom": 11.184, "positions_angstrom": {"Hf": [[7.25, 3.96, 2.61], [1.624, 7.001, 3.252], [1.1, 5.264, 7.947], [4.525, 7.31, 0.726], [2.733, 10.798, 7.319], [0.435, 8.027, 6.1]], "La": [[7.124, 10.265, 1.695], [6.785, 7.269, 4.051], [1.401, 1.476, 9.918], [4.062, 6.479, 6.515], [5.889, 9.914, 6.812]], "O": [[2.225, 10.548, 9.365], [5.386, 10.781, 3.139], [2.109, 1.526, 7.378], [3.836, 10.939, 5.614], [3.318, 0.482, 0.327], [0.292, 2.922, 0.73], [10.352, 1.02, 9.263], [0.076, 6.646, 4.606], [9.18, 8.736, 0.755], [5.549, 2.354, 6.116], [9.564, 8.673, 6.354], [1.965, 7.117, 7.019], [7.962, 6.187, 5.725], [8.12, 3.427, 4.538], [9.625, 10.817, 5.028], [6.268, 7.807, 1.714], [2.107, 6.101, 9.54], [7.858, 6.846, 9.797], [4.947, 8.138, 5.157], [5.605, 2.719, 2.518], [3.223, 8.047, 2.217], [10.3, 6.419, 0.541], [5.383, 6.575, 10.096], [7.862, 11.006, 7.741], [0.344, 0.204, 0.945], [0.451, 3.89, 9.277], [6.237, 9.035, 10.289], [3.947, 5.521, 1.059], [0.374, 1.099, 3.969], [1.353, 5.454, 2.021], [2.933, 2.584, 4.151], [2.994, 6.041, 4.317], [8.597, 5.629, 2.81], [10.933, 3.642, 3.866], [5.342, 4.806, 7.648], [7.002, 4.789, 0.747], [8.873, 2.916, 1.988], [6.223, 0.445, 11.16], [3.404, 8.552, 10.784], [2.548, 4.308, 6.925], [7.31, 9.418, 5.076], [3.106, 3.029, 9.95], [2.192, 10.698, 2.733], [0.905, 9.79, 7.138], [8.386, 2.688, 10.012], [6.528, 7.808, 7.872], [8.208, 4.588, 7.89], [4.722, 0.47, 8.283], [0.389, 8.608, 10.586], [0.426, 8.373, 1.911], [10.836, 6.846, 7.767], [3.016, 3.122, 1.463], [9.263, 8.664, 3.623], [3.818, 9.07, 7.9], [10.971, 4.341, 6.636], [9.049, 0.267, 2.297], [5.657, 2.791, 9.593], [10.204, 1.828, 6.456], [1.532, 8.755, 4.537], [5.867, 5.019, 4.018]], "Si": [[8.899, 9.378, 5.001], [6.428, 7.66, 9.483], [10.645, 8.029, 0.588]], "Y": [[9.855, 3.097, 8.288], [4.808, 1.442, 4.323], [2.095, 4.587, 11.156], [8.664, 6.844, 7.673], [9.772, 5.108, 4.959], [8.103, 6.741, 0.873], [4.444, 10.386, 10.038], [10.025, 11.054, 7.353], [9.496, 1.761, 4.106], [1.693, 1.621, 2.303], [10.947, 10.28, 3.053], [3.793, 4.427, 3.051], [6.746, 4.182, 6.082], [3.647, 9.53, 3.876], [4.103, 2.882, 7.904], [4.663, 2.218, 0.38], [6.792, 4.571, 9.664], [9.731, 1.525, 0.46], [10.534, 4.534, 1.877], [1.953, 9.807, 0.776], [1.927, 8.231, 9.053], [7.028, 1.144, 9.274], [1.126, 2.731, 5.612]]}}, "structure_relaxed_by_dft": {"cubic_cell_side_angstrom": 11.172, "positions_angstrom": {"Hf": [[7.236, 3.955, 2.617], [1.602, 6.999, 3.25], [1.115, 5.263, 7.917], [4.499, 7.29, 0.741], [2.745, 10.787, 7.328], [0.419, 8.022, 6.093]], "La": [[7.136, 10.258, 1.709], [6.793, 7.266, 4.053], [1.411, 1.478, 9.918], [4.075, 6.494, 6.527], [5.883, 9.898, 6.811]], "O": [[2.233, 10.531, 9.367], [5.372, 10.761, 3.138], [2.087, 1.518, 7.392], [3.83, 10.924, 5.608], [3.317, 0.499, 0.339], [0.283, 2.918, 0.718], [10.332, 1.023, 9.262], [0.081, 6.62, 4.612], [9.146, 8.722, 0.743], [5.547, 2.337, 6.109], [9.537, 8.662, 6.371], [1.953, 7.099, 6.993], [7.959, 6.173, 5.712], [8.105, 3.411, 4.528], [9.654, 10.794, 5.031], [6.249, 7.797, 1.702], [2.12, 6.1, 9.519], [7.856, 6.845, 9.772], [4.955, 8.138, 5.147], [5.583, 2.726, 2.53], [3.195, 8.044, 2.202], [10.274, 6.406, 0.542], [5.386, 6.601, 10.105], [7.853, 11.002, 7.726], [0.345, 0.211, 0.939], [0.467, 3.894, 9.267], [6.277, 9.092, 10.183], [3.944, 5.494, 1.058], [0.391, 1.102, 3.979], [1.34, 5.45, 2.024], [2.926, 2.583, 4.153], [3.0, 6.069, 4.305], [8.567, 5.619, 2.809], [10.917, 3.627, 3.855], [5.344, 4.796, 7.646], [6.976, 4.767, 0.742], [8.857, 2.911, 1.982], [6.229, 0.47, 11.171], [3.417, 8.555, 10.773], [2.561, 4.296, 6.906], [7.302, 9.458, 5.044], [3.121, 3.04, 9.943], [2.186, 10.689, 2.733], [0.916, 9.768, 7.134], [8.373, 2.697, 10.002], [6.503, 7.769, 7.829], [8.204, 4.571, 7.87], [4.685, 0.45, 8.266], [0.38, 8.594, 10.569], [0.413, 8.36, 1.906], [10.825, 6.83, 7.751], [3.0, 3.121, 1.462], [9.273, 8.617, 3.643], [3.806, 9.032, 7.871], [10.969, 4.327, 6.628], [9.045, 0.257, 2.318], [5.658, 2.767, 9.555], [10.184, 1.827, 6.45], [1.475, 8.774, 4.507], [5.859, 5.021, 4.025]], "Si": [[8.894, 9.369, 5.002], [6.429, 7.668, 9.453], [10.616, 8.022, 0.586]], "Y": [[9.858, 3.096, 8.286], [4.789, 1.429, 4.319], [2.074, 4.589, 11.136], [8.661, 6.826, 7.665], [9.763, 5.09, 4.957], [8.073, 6.722, 0.862], [4.448, 10.392, 10.052], [10.017, 11.04, 7.357], [9.486, 1.748, 4.099], [1.689, 1.625, 2.291], [10.994, 10.255, 3.108], [3.776, 4.425, 3.062], [6.742, 4.17, 6.075], [3.643, 9.51, 3.874], [4.097, 2.877, 7.888], [4.668, 2.245, 0.383], [6.781, 4.559, 9.638], [9.711, 1.511, 0.465], [10.51, 4.524, 1.875], [1.942, 9.797, 0.771], [1.925, 8.223, 9.035], [7.04, 1.137, 9.268], [1.125, 2.714, 5.608]]}}, "run_times": ["melt and quench on the learned potential PET-MAD-S 1.6 (with VASP's single points, to correct its pressure), 6 runs (97 to 100 atoms): 6,714 to 12,778 s each on 4 vCPUs (AMD EPYC).", "r²SCAN+rVV10 relaxation in VASP, 6 runs (97 to 100 atoms): 450 to 1,181 s each on 16 vCPUs (AMD EPYC, Intel Xeon).", "r²SCAN response to a field in VASP, 4 runs (97 to 100 atoms): 2,991 to 5,100 s each on 16 vCPUs (AMD EPYC).", "r²SCAN+rVV10 force constants in VASP, 4 runs (97 to 100 atoms): 725 to 1,045 s each on 16 vCPUs (AMD EPYC, Intel Xeon).", "r²SCAN+rVV10 elastic constants in VASP, 6 runs (97 to 100 atoms): 1,091 to 1,874 s each on 16 vCPUs (AMD EPYC).", "HSE06 levels in VASP, 4 runs (97 to 100 atoms): 292 to 646 s each on 16 vCPUs (AMD EPYC).", "r²SCAN optical spectrum in VASP, 4 runs (97 to 100 atoms): 575 to 1,746 s each on 16 vCPUs (AMD EPYC, Intel Xeon)."]}